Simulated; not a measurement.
{"formula": "La2CoGeO6", "space_group": "P2_1/c", "property": "band gap", "method": {"name": "HSE06, without phonons or spin–orbit coupling", "program": "dft", "known_error": "In our tests on 44 magnetic insulators of 3d metals, HSE06 missed the measured gap, mostly an edge of absorption, by 0.7 eV on average, and was usually too wide."}, "notes": ["Whether the gap is direct is judged in the zone of the magnetic cell, which is twice as large as the crystal's primitive cell and folds its bands.", "Excitations within a partly filled d shell can absorb light far below this gap.", "The remaining notes are on the crystal's structure and ground state.", "r²SCAN+U can choose the wrong magnetic order, or give one to a crystal that really has none."], "values": {"band_gap_eV": 4.38, "gap_type": "direct", "least_direct_gap_eV": 4.38, "sizes_of_the_largest_moments_within_atomic_spheres_μB": {"Co": 2.62}}, "structure": {"cell": {"a": 5.538, "b": 5.543, "c": 9.548, "beta": 125.14}, "sites": [["La", "4e", 0.2569, 0.0307, 0.7504], ["Co", "2a", 0, 0, 0], ["Ge", "2d", 0.5, 0, 0.5], ["O", "4e", 0.1887, 0.0123, 0.2625], ["O", "4e", 0.2722, 0.7087, 0.0386], ["O", "4e", 0.3344, 0.2307, 0.0404]], "relaxed_in": "r²SCAN+U (U = 2.3 eV on Co)", "starting_structure": "a calculated one from the Alexandria database"}, "ground_state": {"method": "r²SCAN+U", "program": "dft", "energy_above_hull_meV_per_atom": 0, "band_gap_eV": 3.26, "magnetic_order": "antiferromagnetic"}, "run_times": {"this_property": ["HSE06 single point with band energies (40 atoms, 18 k-points, bands at 6 k-points, spin-polarised): 2.5 min on 32 vCPUs (AMD EPYC)."]}}